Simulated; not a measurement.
{"material": "amorphous SiO₂/largely crystalline HfO₂ with an oxide layer of Ti, at 10.9×10¹⁴ cations/cm²", "family": "thinner and thicker dipole layers between amorphous silica and largely crystalline hafnia", "design": {"dopant": "Ti", "codopant": null, "share": 50, "cations": 12}, "added_cations_1e14_per_cm2": {"Ti": 10.88}, "method": "Learned potentials made this structure. NEP89 quenched the two films, and PET-MAD relaxed them, and then, with every mass set to 25 u, melted the middle of the stack at 5000 K, held it at 3200 K for 4.5 ps, cooled it to 1400 K in 9 ps and then to 100 K, and relaxed it. r²SCAN at 500 eV (PAW, Γ point, dipole correction) then relaxed it for up to 12 steps, towards 0.12 eV/Å. Atoms tagged 0 stayed where the potentials put them, and those tagged 2 moved as one body. The undoped stacks' and crystalline oxides' values were calculated beforehand in the DFT code, with the same PAW files. A threshold shift is the vacuum step of a blank, which is the same stack with a layer of HfO₂, less this stack's. The blank's layer has as many cations as this one. What HSE06 adds to the blank is taken from a blank with eight. No cell was tested for whether bonds still join the silica to the hafnia.", "check_against_measurements": "At this dose the method failed its check. With La, Al and Y, mean shifts from the blank were 0.37 V off, where predicting no shift gives 0.29, though the three came out in the measured order. From the stack with no layer, which wasn't the check's zero, they were 0.20 V off. The measured values were interpolated or scaled from other doses, and the other elements and quantities are unchecked at this one. Measured with Ti alone, in other stacks: about +0.25 V for 1 nm of its oxide (Maeng et al., Applied Physics Letters 96, 082905, 2010).", "limits": "There is no silicon channel, gate metal or fixed charge, and the layer was put at the interface by hand. The potentials have no explicit long-range electrostatics. PET-MAD's energies favour large dipoles more than r²SCAN's do, so it probably exaggerates differences between layers. The slab's free faces can set its gap. The melt's height is fixed by an assumed volume for each oxide, which the added thickness mostly repeats.", "note": "This is one small glass. Its step scatters from glass to glass by 0.6 to 1.2 V, depending on the layer, so only the mean of many is a prediction. A state's shares are as the DFT code divides it among the atoms, and another division would give other shares.", "zero_of_the_shifts": "The blank only adds HfO₂ to HfO₂, which should shift nothing, yet its vacuum step lies 0.41 ± 0.05 V from that of the stack with no layer, for an unknown cause. So the zero of these shifts is unsure by about that much, and those from the blank were mostly more negative than the measured ones. This layer's mean shift is negative from the blank and positive from the stack with no layer, so the calculation doesn't show which way it moves a threshold.", "threshold_shift_of_all_cells_V": {"mean": -0.198, "standard_error": 0.073, "cells": 126, "mean_from_the_stack_with_no_layer": 0.211}, "r2SCAN": {"vacuum_step_hafnia_less_silica_eV": -1.29, "slab_gap_eV": 2.969, "highest_filled_state_shares": {"Si": 0.0, "O": 0.93, "Hf": 0.04, "Ti": 0.03}, "lowest_empty_state_shares": {"Si": 0.01, "O": 0.22, "Hf": 0.01, "Ti": 0.77}, "threshold_shift_V": -0.334, "largest_force_left_eV_per_angstrom": 0.109, "dopants": {"Ti": {"effective_coordination_number": 4.38, "oxygen_bond_angstrom": 1.875, "share_of_its_oxygens_on_Si": 0.18, "share_of_its_oxygens_on_Hf": 0.67}}, "Si_O_Si_bridges": 44, "oxygens_on_one_Si": 8, "O_O_bonds": 0}, "structure_from_the_learned_potentials": {"cell_angstrom": [10.5, 10.5, 30.0], "elements": "Si Si O O O O Si Si O Si Si Si O O Si O O O O O Si Si Si O Si Si O O Si Si O Si O O O O O Si Si O O O O O O O O O O O Si O Si O O O Si O O O Si O O O O O O O O Si Si O O O O O Hf Hf Hf O O O Hf O O O O O Hf O Hf O Hf O O O O Hf O O Hf O Hf Hf Hf O O Hf Hf O Hf O O O O O Hf O O O O O Hf Hf Hf O Hf O Hf O O O O O O Hf O O O O O Hf O Hf Ti O O Ti O Ti Ti O O Ti Ti O Ti O O O O Ti O Ti Ti O O O O O O O O Ti O O O O O Ti", "tags": "111011101000100000101010100111110001000011100110010010100101111001100101112111111212122221212121122212221112112222121112212121122211112222221121111111111111111111111111111111111111", "positions_angstrom": [[4.233, 2.36, 13.26], [8.042, 1.16, 9.174], [1.7, 5.594, 9.439], [2.651, 1.291, 7.2], [5.097, 7.389, 18.472], [9.12, 5.648, 13.51], [4.278, 7.678, 12.253], [8.625, 1.405, 6.09], [7.673, 3.238, 15.19], [2.862, 2.906, 7.13], [1.826, 6.92, 8.483], [10.411, 3.842, 6.04], [5.302, 8.844, 12.745], [6.499, 3.457, 7.363], [7.624, 4.631, 7.408], [4.256, 3.054, 6.209], [7.015, 5.874, 6.584], [8.949, 10.359, 5.668], [3.717, 2.559, 14.759], [7.37, 8.236, 5.542], [10.042, 6.993, 13.355], [3.783, 0.12, 7.237], [2.282, 4.13, 9.845], [3.461, 9.398, 6.206], [7.634, 5.754, 12.871], [7.291, 8.768, 8.748], [8.755, 1.414, 7.733], [7.461, 7.318, 12.442], [9.314, 0.76, 11.852], [7.133, 4.074, 10.165], [9.906, 7.517, 11.793], [4.659, 4.743, 11.45], [2.096, 7.242, 5.337], [6.136, 8.044, 7.858], [7.091, 1.838, 5.604], [4.906, 3.751, 12.722], [9.135, 4.276, 6.953], [0.604, 6.722, 5.824], [6.324, 7.329, 6.394], [3.176, 3.6, 8.589], [3.035, 1.814, 12.292], [1.079, 6.604, 13.592], [7.346, 2.486, 9.84], [7.843, 4.937, 8.971], [9.776, 2.42, 5.458], [7.755, 8.106, 10.12], [1.663, 8.341, 9.251], [1.421, 3.504, 6.623], [3.222, 7.095, 7.66], [7.576, 4.675, 11.631], [3.409, 7.758, 6.182], [8.639, 8.682, 7.789], [8.466, 8.242, 11.564], [4.869, 7.239, 5.673], [3.435, 8.446, 11.086], [10.0, 7.893, 5.559], [8.78, 8.806, 6.14], [2.081, 0.184, 10.492], [7.026, 10.352, 8.996], [5.526, 4.272, 10.179], [1.726, 1.515, 11.345], [4.951, 6.33, 11.639], [1.415, 2.829, 10.384], [5.224, 0.85, 7.013], [3.758, 9.966, 8.698], [0.907, 6.128, 16.298], [3.115, 4.52, 11.154], [0.204, 5.249, 5.204], [0.657, 6.54, 7.441], [2.773, 9.366, 9.884], [5.748, 2.313, 6.492], [9.228, 0.9, 10.236], [3.956, 6.314, 20.851], [6.807, 2.606, 21.154], [8.052, 2.448, 24.791], [4.943, 10.131, 17.501], [4.003, 5.408, 18.047], [7.532, 4.333, 20.168], [5.661, 7.668, 20.538], [3.658, 6.785, 16.234], [5.433, 4.501, 19.359], [2.802, 5.952, 24.785], [9.273, 7.795, 20.786], [10.494, 2.45, 24.734], [9.149, 2.87, 20.287], [8.054, 5.946, 24.786], [2.795, 9.451, 24.788], [10.447, 7.703, 22.777], [9.198, 7.699, 24.364], [0.078, 7.683, 19.373], [6.612, 9.447, 23.264], [1.25, 5.966, 21.181], [9.199, 0.696, 24.366], [4.135, 2.467, 20.88], [7.725, 4.194, 22.974], [5.703, 8.165, 15.489], [7.612, 7.723, 19.844], [3.946, 0.698, 24.364], [5.198, 0.697, 22.779], [7.727, 0.695, 22.978], [7.965, 1.128, 20.273], [5.198, 7.696, 22.777], [3.946, 7.7, 24.361], [3.948, 4.199, 24.365], [2.319, 7.493, 20.279], [6.32, 9.551, 21.232], [4.07, 10.19, 15.035], [1.362, 5.952, 23.258], [0.696, 0.452, 20.484], [1.853, 0.895, 16.511], [6.612, 5.946, 23.263], [7.726, 7.699, 22.976], [5.198, 4.198, 22.781], [10.449, 0.698, 22.778], [1.303, 9.221, 21.174], [10.495, 5.951, 24.731], [10.192, 1.674, 17.331], [7.689, 4.083, 18.164], [3.962, 8.908, 20.481], [2.476, 7.703, 22.97], [2.477, 0.702, 22.972], [7.607, 9.499, 16.969], [6.611, 2.444, 23.264], [3.858, 1.33, 16.289], [1.359, 9.452, 23.259], [9.215, 10.082, 20.65], [4.65, 0.351, 20.718], [10.49, 9.452, 24.733], [1.362, 2.451, 23.26], [2.801, 2.451, 24.79], [2.901, 4.313, 19.739], [5.645, 5.283, 16.511], [9.091, 5.568, 20.696], [8.357, 1.319, 18.242], [5.237, 9.447, 24.731], [9.199, 4.196, 24.361], [5.243, 2.447, 24.738], [5.244, 5.951, 24.737], [8.047, 9.448, 24.796], [2.477, 4.201, 22.974], [6.417, 5.782, 21.214], [0.272, 4.254, 20.454], [10.448, 4.197, 22.775], [10.0, 6.802, 17.577], [6.706, 0.442, 17.52], [8.409, 1.723, 12.812], [2.668, 8.963, 17.823], [5.576, 9.806, 14.228], [2.882, 4.246, 16.885], [4.446, 4.446, 20.892], [2.084, 7.075, 15.034], [5.562, 1.328, 13.393], [9.774, 0.463, 15.763], [4.369, 8.46, 17.213], [8.872, 9.419, 15.59], [0.381, 1.112, 12.183], [7.424, 4.622, 16.492], [0.06, 5.087, 18.568], [8.427, 6.118, 16.591], [2.488, 6.557, 18.593], [6.488, 5.625, 14.022], [7.273, 1.738, 14.254], [2.707, 0.612, 19.949], [2.845, 2.435, 19.439], [1.302, 9.695, 16.947], [1.048, 2.798, 18.564], [9.455, 8.156, 14.348], [6.084, 1.424, 16.128], [10.496, 3.32, 16.235], [8.691, 9.763, 12.06], [10.154, 8.658, 16.863], [3.732, 7.055, 13.719], [1.196, 2.436, 21.115], [5.212, 6.496, 15.056], [1.752, 8.734, 15.325], [7.417, 10.33, 14.493], [6.163, 0.733, 19.383], [0.404, 0.144, 18.513], [3.97, 2.184, 18.096], [1.115, 4.32, 17.176]]}, "structure_after_r2SCAN": {"cell_angstrom": [10.5, 10.5, 30.0], "elements": "Si Si O O O O Si Si O Si Si Si O O Si O O O O O Si Si Si O Si Si O O Si Si O Si O O O O O Si Si O O O O O O O O O O O Si O Si O O O Si O O O Si O O O O O O O O Si Si O O O O O Hf Hf Hf O O O Hf O O O O O Hf O Hf O Hf O O O O Hf O O Hf O Hf Hf Hf O O Hf Hf O Hf O O O O O Hf O O O O O Hf Hf Hf O Hf O Hf O O O O O O Hf O O O O O Hf O Hf Ti O O Ti O Ti Ti O O Ti Ti O Ti O O O O Ti O Ti Ti O O O O O O O O Ti O O O O O Ti", "tags": "111011101000100000101010100111110001000011100110010010100101111001100101112111111212122221212121122212221112112222121112212121122211112222221121111111111111111111111111111111111111", "positions_angstrom": [[4.353, 2.316, 13.138], [8.076, 1.125, 9.171], [1.703, 5.594, 9.433], [2.651, 1.291, 7.2], [5.356, 7.24, 18.301], [9.323, 5.563, 13.382], [4.404, 7.652, 12.134], [8.625, 1.405, 6.09], [7.854, 3.148, 15.076], [2.862, 2.906, 7.13], [1.826, 6.92, 8.483], [10.411, 3.842, 6.04], [5.478, 8.801, 12.558], [6.499, 3.457, 7.363], [7.624, 4.631, 7.408], [4.256, 3.054, 6.209], [7.015, 5.874, 6.584], [8.949, 10.359, 5.668], [3.815, 2.464, 14.635], [7.37, 8.236, 5.542], [10.233, 6.914, 13.183], [3.783, 0.12, 7.237], [2.3, 4.141, 9.849], [3.461, 9.398, 6.206], [7.814, 5.668, 12.801], [7.291, 8.768, 8.748], [8.755, 1.414, 7.733], [7.618, 7.239, 12.412], [9.427, 0.698, 11.786], [7.174, 4.024, 10.139], [10.019, 7.424, 11.624], [4.72, 4.729, 11.381], [2.096, 7.242, 5.337], [6.136, 8.044, 7.858], [7.091, 1.838, 5.604], [4.972, 3.754, 12.662], [9.135, 4.276, 6.953], [0.604, 6.722, 5.824], [6.324, 7.329, 6.394], [3.176, 3.6, 8.589], [3.161, 1.778, 12.166], [1.279, 6.548, 13.397], [7.398, 2.445, 9.833], [7.843, 4.937, 8.971], [9.776, 2.42, 5.458], [7.755, 8.089, 10.108], [1.657, 8.341, 9.241], [1.421, 3.504, 6.623], [3.222, 7.095, 7.66], [7.664, 4.595, 11.587], [3.409, 7.758, 6.182], [8.639, 8.682, 7.789], [8.577, 8.177, 11.494], [4.869, 7.239, 5.673], [3.479, 8.424, 11.036], [10.0, 7.893, 5.559], [8.78, 8.806, 6.14], [2.074, 0.166, 10.446], [7.026, 10.352, 8.996], [5.568, 4.193, 10.13], [1.793, 1.504, 11.306], [5.071, 6.315, 11.496], [1.449, 2.841, 10.394], [5.224, 0.85, 7.013], [3.758, 9.966, 8.698], [1.113, 6.021, 16.14], [3.16, 4.56, 11.131], [0.204, 5.249, 5.204], [0.657, 6.54, 7.441], [2.781, 9.352, 9.865], [5.748, 2.313, 6.492], [9.306, 0.84, 10.174], [4.247, 6.115, 20.65], [7.09, 2.384, 20.97], [8.352, 2.241, 24.607], [5.082, 9.997, 17.282], [4.256, 5.238, 17.909], [7.821, 4.134, 20.007], [5.95, 7.473, 20.356], [3.857, 6.667, 16.098], [5.701, 4.294, 19.198], [3.102, 5.746, 24.6], [9.542, 7.623, 20.631], [10.794, 2.244, 24.549], [9.425, 2.653, 20.063], [8.354, 5.74, 24.602], [3.096, 9.245, 24.604], [10.748, 7.496, 22.593], [9.499, 7.493, 24.179], [0.34, 7.508, 19.218], [6.912, 9.241, 23.079], [1.534, 5.759, 21.0], [9.5, 0.49, 24.181], [4.392, 2.26, 20.704], [8.025, 3.988, 22.79], [5.867, 8.087, 15.337], [7.903, 7.508, 19.654], [4.246, 0.492, 24.18], [5.498, 0.491, 22.595], [8.027, 0.488, 22.793], [8.203, 0.906, 20.061], [5.499, 7.49, 22.592], [4.246, 7.494, 24.176], [4.248, 3.993, 24.181], [2.585, 7.306, 20.126], [6.61, 9.358, 21.04], [4.215, 10.119, 14.803], [1.663, 5.746, 23.073], [0.948, 0.267, 20.338], [2.032, 0.749, 16.392], [6.912, 5.74, 23.078], [8.026, 7.492, 22.791], [5.498, 3.991, 22.596], [10.75, 0.492, 22.594], [1.577, 9.037, 20.996], [10.795, 5.745, 24.546], [10.398, 1.556, 17.177], [7.964, 3.964, 18.005], [4.234, 8.716, 20.315], [2.776, 7.496, 22.785], [2.777, 0.495, 22.788], [7.757, 9.355, 16.789], [6.911, 2.238, 23.08], [4.012, 1.203, 16.119], [1.66, 9.245, 23.074], [9.47, 9.875, 20.488], [4.891, 0.159, 20.558], [10.79, 9.245, 24.549], [1.663, 2.244, 23.076], [3.101, 2.245, 24.605], [3.172, 4.121, 19.574], [5.856, 5.2, 16.393], [9.374, 5.354, 20.529], [8.539, 1.148, 18.042], [5.537, 9.241, 24.547], [9.499, 3.989, 24.177], [5.543, 2.241, 24.553], [5.545, 5.745, 24.552], [8.348, 9.241, 24.612], [2.777, 3.994, 22.79], [6.719, 5.591, 21.032], [0.544, 4.062, 20.257], [10.749, 3.99, 22.591], [10.209, 6.656, 17.434], [6.862, 0.303, 17.328], [8.498, 1.675, 12.69], [2.824, 8.814, 17.706], [5.749, 9.72, 14.077], [3.12, 4.133, 16.709], [4.72, 4.233, 20.716], [2.265, 6.954, 14.88], [5.692, 1.304, 13.236], [9.974, 0.333, 15.628], [4.527, 8.297, 17.095], [9.059, 9.307, 15.444], [0.467, 1.09, 12.162], [7.629, 4.532, 16.353], [0.314, 4.939, 18.385], [8.628, 6.029, 16.425], [2.755, 6.392, 18.437], [6.68, 5.506, 13.954], [7.381, 1.68, 14.131], [2.958, 0.425, 19.755], [3.091, 2.246, 19.254], [1.468, 9.552, 16.825], [1.317, 2.666, 18.38], [9.662, 8.075, 14.184], [6.229, 1.314, 15.952], [10.71, 3.181, 16.07], [8.855, 9.687, 12.001], [10.311, 8.534, 16.732], [3.915, 7.01, 13.602], [1.476, 2.247, 20.934], [5.403, 6.412, 14.931], [1.934, 8.608, 15.199], [7.574, 10.276, 14.36], [6.371, 0.53, 19.196], [0.585, 0.027, 18.379], [4.225, 2.055, 17.914], [1.351, 4.182, 16.988]]}, "run_times": ["melt and quench of 2 cells with the learned potential PET-MAD, 64 runs (180 atoms): 2,387 to 5,662 s each on 4 vCPUs (AMD EPYC, Intel Xeon).", "r²SCAN relaxation, 128 runs (180 atoms): 97 to 650 s each on 16 vCPUs (AMD EPYC, Intel Xeon).", "HSE06 single point, 4 runs (180 atoms): 464 to 600 s each on 16 vCPUs (AMD EPYC)."]}